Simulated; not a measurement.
{"formula": "Zr3Rh7Si4", "space_group": "C2/m", "property": "surface energy and work function", "of": {"face": "(0 0 1)", "terminations": ["Si, with RhSi at 0.82 Å beneath it as cut", "Rh, with Zr at 0.31 Å beneath it as cut"]}, "method": {"name": "r²SCAN on a slab", "program": "dft", "known_error": "In our r²SCAN tests, work functions were 0.2 eV too low on average and up to 0.7 (37 faces of 16 crystals), and five elements' mean surface energies within 21% of measurement; compounds' are untested."}, "notes": ["The surface stress is rough: in our test on one face of a metal, it went from 0.8 to 1.9 N/m with the mesh and the thickness.", "The cut breaks 21.0 Zr–Rh (2.96 to 3.18 Å), 14.0 Rh–Si (2.34 to 2.48 Å), 10.5 Zr–Si (2.75 to 3.00 Å) and 3.5 Rh–Rh (2.73 Å) bonds per nm², for the two new faces together.", "The slab's two sides differ, so its energy and stress are their means, and any pair of numbers is in the order of the terminations.", "The slab is bare and stoichiometric. A learned potential (PET-OMat) chose its cut and starting positions, from which r²SCAN relaxed it, with its middle held. A reconstruction may have been missed, and no other thickness was tried."], "values": {"mean_surface_energy_J_per_m2": 2.16, "work_function_eV": [4.92, 3.96], "mean_tensile_surface_stress_averaged_over_directions_N_per_m": 0.5, "outer_atoms_move_out_from_slab_middle_A": [{"Si": -0.1}, {"Rh": -0.28}]}, "structure": {"cell": {"a": 14.673, "b": 3.893, "c": 8.95, "beta": 124.12}, "sites": [["Zr", "2a", 0, 0, 0], ["Zr", "4i", 0.3288, 0, 0.335], ["Rh", "2c", 0, 0, 0.5], ["Rh", "4i", 0.1652, 0, 0.4273], ["Rh", "4i", 0.3045, 0, 0.9583], ["Rh", "4i", 0.4937, 0, 0.7211], ["Si", "4i", 0.1118, 0, 0.8352], ["Si", "4i", 0.3345, 0, 0.7282]], "relaxed_in": "r²SCAN", "starting_structure": "a calculated one from the Alexandria database", "slab": {"atoms": 28, "thickness_A": 14.8, "surface_cell": {"a": 3.89, "b": 7.59, "gamma": 104.9}}}, "ground_state": {"method": "r²SCAN", "program": "dft", "energy_above_hull_meV_per_atom": 0, "magnetic_order": "none"}, "notes_on_the_results": {"notes": ["Another cut of this face gives 2.1 J/m²."]}, "run_times": {"this_property": ["The learned potential PET-OMat, first guess at the structure, which DFT may not use (14 atoms): 9 s on 4 vCPUs (Intel Xeon).", "The learned potential PET-OMat, screening and relaxations of candidate slabs, 3 runs (at most 112 atoms): from 37 s (1 face) to 4.4 min (14 faces) on 16 vCPUs (Intel Xeon), summing to 6.0 min.", "r²SCAN relaxation in a fixed cell, 4 runs (cell with vacuum): from 1.8 min (28 atoms, 50 k-points, 6 steps) to 3.5 min (84 atoms, 15 k-points, 6 steps) on 16 vCPUs (Intel Xeon), summing to 12 min.", "r²SCAN single point, 8 runs: from 56 s (14 atoms, 1,008 k-points) to 3.8 min (14 atoms, 1,190 k-points) on 16 vCPUs (Intel Xeon), summing to 20 min.", "Together these used 10 vCPU-hours.", "These runs were for 4 cuts of its faces together."]}}